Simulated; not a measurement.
{"formula": "BiInO2", "space_group": "P6_3/mmc", "property": "vacancy", "of": {"defect": "In vacancy", "ends_as": "Bi on In's site beside a vacancy of Bi", "charge": 0}, "method": {"name": "r²SCAN supercell, relaxed in a fixed cell", "program": "dft", "known_error": "In 25 pure metals the vacancy's energy was 0.3 eV from the measured one on average and up to 1.1 eV off; no alloy or metallic compound was checked, and of magnetic compounds only two oxides, whose O vacancies were 0.3 and 0.9 eV too high."}, "notes": ["It is in a supercell of 72 atoms that repeats every 10.0 Å.", "Its cell was run without spin, so no moment was looked for.", "In the compound the chemical potential of In is at most its element's, and wherever it is lower, the vacancy costs less by as much.", "The values leave out spin–orbit coupling."], "caution": "Some of these results are doubtful; see the notes after them.", "values": {"formation_energy_with_its_atom_put_in_its_element_eV": 2.33, "the_same_with_no_atom_moved_eV": 5.6, "element_as": "tetragonal In (space group I4/mmm)", "change_of_net_moment_muB": null}, "structure": {"cell": {"a": 3.347, "c": 13.818}, "sites": [["Bi", "2c", "1/3", "2/3", 0.25], ["In", "2a", 0, 0, 0], ["O", "4f", "1/3", "2/3", 0.0779]], "relaxed_in": "r²SCAN", "starting_structure": "a calculated one from the Alexandria database"}, "ground_state": {"method": "r²SCAN", "program": "dft", "energy_above_hull_meV_per_atom": 67, "magnetic_order": "none"}, "notes_on_the_results": {"notes": ["The energy with no atom moved is rough, since it adds the gain by relaxing as found on the relaxation's coarser k-points.", "Relaxing moves the nearest atoms: 6 O by 0.15 Å outwards on average. One Bi atom moves into the empty site and leaves its own, so the defect is an antisite beside a vacancy of Bi. The distances that shorten by 0.4 Å or more, to under 3.6 Å, are 2 Bi–O from 4.93 to 2.33 Å, 2 Bi–O from 4.11 to 2.40 Å, 2 Bi–In from 3.96 to 3.32 Å, 2 Bi–In from 5.18 to 3.39 Å, 1 Bi–O from 5.96 to 2.52 Å and 2 Bi–In from 6.17 to 3.44 Å.", "A learned potential (PET-OMat) gave DFT its first guess, and found no other low minimum by pushing the atoms around this vacancy. The potential also relaxed nearby atoms of other elements into the empty site. Only its lowest result was a further starting structure for DFT, with one Bi moved in from 4.0 Å away. That led to the lowest form. No run began with a new bond between the anions around the site that the Bi left, which might lower the form with the moved Bi. A form with the site still empty could persist behind a barrier, which wasn't calculated. Such a search can miss a still lower form. Also relaxed: the same site from its first guess, 0.54 eV higher (its largest move is O's 0.30 Å).", "The remaining notes are on the crystal's structure and ground state.", "Spin–orbit coupling takes the ground state's density of states at the Fermi level from 0.13 to 0.16 per eV per atom."]}, "run_times": {"this_property": ["The learned potential PET-OMat, relaxations of a supercell with a vacancy (71 atoms, 1 defect position): 53 s on 16 vCPUs (AMD EPYC).", "r²SCAN relaxation in a fixed cell, 2 runs (71 atoms, 18 k-points): 39 s (6 steps) and 43 s (7 steps) on 16 vCPUs (Intel Xeon).", "r²SCAN single point, 2 runs (8 atoms): 6 s (162 k-points) and 18 s (1,620 k-points) on 4 vCPUs (Intel Xeon 6975P-C).", "r²SCAN single point, 2 runs (71 atoms): 16 s (18 k-points) and 85 s (180 k-points) on 16 vCPUs (Intel Xeon).", "r²SCAN relaxation in a fixed cell, 2 runs (18 k-points): 97 s (72 atoms, 5 steps) and 2.4 min (71 atoms, 6 steps) on 16 vCPUs (Intel Xeon).", "r²SCAN single point (71 atoms, 180 k-points): 12 min on 16 vCPUs (Intel Xeon).", "Together these used 5.3 vCPU-hours.", "Its runs, timed or not, include those on the perfect crystal, but not any shared ones behind its element's energy.", "Besides those, the learned potential PET-OMat, relaxations with an atom of another element moved into the empty site: 19 min on 16 vCPUs (AMD EPYC), for 64 vacancies at once."]}}